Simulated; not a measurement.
{"property": "capture of carriers at a defect's level", "host": "wurtzite ZnO", "formula": "ZnO", "space_group": "P6_3mc", "defect": "N on a site of O next to Na on a site of Zn", "symbol": "N_O–Na_Zn", "level": "(+3/+2)", "method": "Every value is calculated by DFT, and not measured, in our plane-wave PAW DFT code. Each is under its method's name: the screened hybrid HSE06; DD-r²SCAN, which is r²SCAN with a share of 1/ε∞ = 0.229 of unscreened exact exchange; the middle-range hybrid HISS; or plain r²SCAN, whose gap is too narrow. The cell has 140 sites, on r²SCAN's lattice, with one mean-value k-point and smooth cutoffs centred on 510 eV (HSE06 and HISS) and 540 eV (DD-r²SCAN and r²SCAN). Each charge's start came from a search of many sites, shapes and spins in r²SCAN and HSE06, on an earlier build. HSE06 relaxed those starts. To find two states that a downhill path joins, one charge's structure is then given the other charge and relaxed. Each method relaxed both states at those spins, and followed each along the line through the minima, with closed shells kept unpolarised. Lower electronic states were searched for at both minima's structures, and not at the other points. The points take a looser SCF tolerance than the default, which moved a test's energy by under 0.2 meV. Where the carrier leaves its orbital on the defect, the difference of the two curves is extended as a straight line. Levels have Kumagai and Oba's correction (Phys. Rev. B 89, 195205), and count from that method's own band edges. The ions beyond the cell are added, as a second vibration that a point charge displaces, to the relaxation energies, Huang–Rhys factors, light, barriers and cross-sections. Cross-sections follow Alkauskas, Yan and Van de Walle (Phys. Rev. B 90, 075202), on each method's anharmonic curves. All take HSE06's electron–phonon coupling with the bands within 26 meV of the edge, uncorrected for the cell's charge, and a point charge's Sommerfeld factor at HSE06's harmonic mean mass. That analysis is by our own code. There is no spin–orbit coupling, dispersion term, vibrational entropy or narrowing of the gap by vibrations.", "lab_check": {"result": "This kind missed most of the marks that were set before it was compared with measurements. Only its levels passed. The figures are HSE06's, mostly for Si, Ge and GaN, and no gate oxide or silicon nitride was checked.", "levels": "Passed in HSE06 and DD-r²SCAN, and missed in the other two. 55 of 57 were found, and missed by 0.13 eV on average (10% of the gap), and by up to 0.67. DD-r²SCAN's missed by 0.13, HISS's by 0.18 and r²SCAN's by 0.28. Differences within a host missed by 0.14 eV, which is 90% of their mean size, though those over 0.2 eV had the right sign in 93% of pairs. The only three in oxides (Ga₂O₃ and ZnO) were all about 0.4 eV too shallow (34 to 71% of their depth). HSE06's gaps of GaN and AlN are 8% too narrow, and the other hybrids' 5 to 16% too wide. Oxides' gaps may be further off.", "relaxation_energies": "Missed. 20 were too large by 0.17 eV on average (53% of the measured mean), as an offset and not a factor, and the other hybrids' were larger still. In GaN about 0.07 eV of that comes from how the measured ones are defined. Changes within a host were good to 28%, and those over 0.1 eV had the right sign in 96% of pairs. Ten phonon energies were 37% too low, largely as they leave out the ions beyond the cell.", "light": "Missed. All 16 energies were too low, by 0.45 eV on average (17%; DD-r²SCAN's missed by 12% and HISS's by 11%) and by up to 1.3 in ZnO, though changes over 0.2 eV within a host all had the right sign. Ten widths in GaN were within 11% on average, but their order was unreliable.", "cross_sections": "Missed badly. 30 of 44 got a value. The 16 that release under three times their relaxation energy were off by a median factor of 10, and by up to 10⁵. The other 14 were off by a median factor of about 6,000, and by up to 10¹⁰ or more, nearly all too low, as were all 7 at attractive centres.", "barriers": "Missed. The cross-sections' own had a value for only 11, which missed by 0.02 eV on average, or as much as their size. Of the 16 classical barriers on the curves, 8 were under 0.1 eV, and the rest were 0.12 to 2.3 eV. So a high barrier or a small cross-section here doesn't show that the real capture is slow."}, "known_error": "A random sample, of 69 levels of 25 defects, was repeated in HSE06 in a cell about twice as large, at one k-point. In gaps over 2 eV the levels moved by 0.3% of the gap on average, the relaxation energies by 1.5% of their mean and the barriers by 5% of theirs. In narrower gaps those were 1.3%, 7% and 27%, the last mostly in a few cases. Cross-sections typically moved under twofold, but at worst by over 10⁵ (in Ge). By the later, fuller set of those repeats, about one in nine distances between the minima, and one in seven Huang–Rhys factors, moved by 10% or more. Searching 26 crossings in all coordinates changed their barriers by about 20% of their mean, and lowered 5 by over 0.1 eV. In a small cell, VASP's HSE06 repeated 172 sums of the two relaxation energies to 0.3% of their mean in the wider gaps, and to 0.5% in the narrower. In one more it ended in another electronic state, and was 55% higher. A barrier that rests on an extended curve is rough. Searching 61 defects again, with three times the random moves, found a lower state at 7 of their 183 stable charges (4%).", "definitions": "Q is the mass-weighted distance along the straight line from the higher charge's minimum (x = 0) to the lower's (x = 1). A charge's relaxation energy is its energy at the other's structure above its own minimum. Its phonon energy is from the cell's curvature along Q about that minimum, and its Huang–Rhys factor counts the phonons in its relaxation. A barrier on the curves is the least classical energy at which the two states meet, with the carrier at its band's edge. Tunnelling or a crossing off the line can make a real activation energy far lower, and a repulsive centre's field adds to it. Marcus's is (released − λ)²/4λ, for the mean relaxation energy λ, where the two are within twofold. A capture is inverted if it releases more than the final charge's relaxation energy. Light's energies are vertical ones, between the level and that band's edge. They're given where they lie in the gap and both charges keep the carrier on the defect, and don't show that it glows. A width is at half height, for a Gaussian. It takes one vibration along the line for all those in the cell, and so is narrower than they would give wherever soft and stiff ones both take part. A cross-section is for direct capture by many phonons alone, into one final structure, and is the coefficient over √(3kT/m), with the density-of-states mass. It leaves out capture through excited or hydrogen-like states, other vibrations, Auger capture and light, so a real one can be far larger. The carrier is taken to be in its band, though many oxides trap holes by themselves. A host's atom between the sites, with an empty site beside it, has sometimes just swung aside by about 1 Å, with its bonds whole. A small v is a vacancy.", "notes_with_values_in_HSE06_unless_they_name_another_method": ["Some of these results are doubtful; see the notes after them."], "band_gap_eV": {"HSE06": 2.54, "DD-r²SCAN": 3.35, "HISS": 3.46, "r²SCAN": 1.26}, "level_above_valence_band_eV": {"HSE06": 2.02, "DD-r²SCAN": 2.48, "HISS": 2.62, "r²SCAN": 1.1}, "distance_between_the_minima_u½Å": {"HSE06": 6.7, "DD-r²SCAN": 6.64, "HISS": 6.39, "r²SCAN": 6.78}, "longest_move_of_an_atom_Å": {"HSE06": 0.46, "DD-r²SCAN": 0.45, "HISS": 0.43, "r²SCAN": 0.46}, "part_of_each_relaxation_energy_from_ions_beyond_the_cell_eV": 0.21, "states": [{"charge": 3, "net_spin_μB": 1, "structure_in_HSE06": "One N lies between the sites, with 2 O at 1.33 to 1.35 Å, 1 Zn at 2.05 Å and 1 Na at 2.54 Å. One Na lies between the sites, with 4 O at 2.17 to 2.80 Å and 1 N at 2.54 Å. A 4-fold site of Zn is empty, 1.51 Å from the N and 1.06 Å from the Na. A 4-fold site of O is empty, 3.20 Å from the N and 1.46 Å from the Na. The two empty sites are 1.97 Å apart. Those two atoms are 2.54 Å apart. Of the host's other atoms, these have drawn apart: O–Zn from 1.97 to 2.99 Å and Zn–O from 1.97 to 3.31 Å.", "relaxation_energy_eV": {"HSE06": 1.26, "DD-r²SCAN": 1.31, "HISS": 1.38, "r²SCAN": 1.08}, "phonon_energy_meV": {"HSE06": 13, "DD-r²SCAN": 14, "HISS": 15, "r²SCAN": 13}, "Huang_Rhys_factor": {"HSE06": 81.0, "DD-r²SCAN": 83.0, "HISS": 83.0, "r²SCAN": 73.0}}, {"charge": 2, "net_spin_μB": 2, "structure_in_HSE06": "One N lies between the sites, with 2 O at 1.33 to 1.35 Å, 1 Zn at 2.03 Å and 1 Na at 2.46 Å. One Na lies 0.87 Å from a 4-fold site of Zn, with 3 O at 2.14 to 2.33 Å, 1 N at 2.46 Å and 1 Zn at 2.70 Å. A 4-fold site of O is empty, 3.31 Å from the N and 1.53 Å from the Na. Those two atoms are 2.46 Å apart. Of the host's other atoms, these have drawn apart: O–Zn from 1.97 to 2.96 Å and Zn–O from 1.97 to 3.37 Å.", "relaxation_is_a_rough_one_from_an_extended_curve_in": "HSE06, DD-r²SCAN, HISS and r²SCAN", "relaxation_energy_eV": {"HSE06": 1.17, "DD-r²SCAN": 0.97, "HISS": 1.09, "r²SCAN": 0.9}, "phonon_energy_meV": {"HSE06": 14, "DD-r²SCAN": 15, "HISS": 16, "r²SCAN": 11}, "Huang_Rhys_factor": {"HSE06": 73.0, "DD-r²SCAN": 56.0, "HISS": 59.0, "r²SCAN": 65.0}}], "electron_capture": {"reaction": "N_O–Na_Zn(+3) + e⁻ → N_O–Na_Zn(+2)", "centre": "attractive", "energy_released_eV": {"HSE06": 0.52, "DD-r²SCAN": 0.87, "HISS": 0.84, "r²SCAN": 0.16}, "barrier_rests_on_an_extended_curve_in": "HSE06, DD-r²SCAN, HISS and r²SCAN", "barrier_on_the_curves_eV": {"HSE06": 0.09, "DD-r²SCAN": 0.0, "HISS": 0.02}, "Marcus's_barrier_eV": {"HSE06": 0.1, "DD-r²SCAN": 0.02, "HISS": 0.03, "r²SCAN": 0.17}, "absorbed_light_that_frees_the_carrier_eV": {"HSE06": 1.78, "DD-r²SCAN": 2.18, "HISS": 2.21, "r²SCAN": 1.24}, "doubts_on_the_cross_section": "A value over 1.7e-13 cm² passes what s-wave scattering allows at 300 K, so it only shows that the capture is very fast.", "direct_multiphonon_cross_section_at_300_K_cm²": {"HSE06": 6.7e-13, "DD-r²SCAN": 2.7e-11, "HISS": 1.4e-11, "r²SCAN": 5.2e-14}, "its_range_among_the_hybrids_in_decades": 1.6, "in_HSE06": {"coupling_eV_per_u½Å": 0.15, "coupling_taken_at": "N_O–Na_Zn(+2)", "Sommerfeld_factor_at_300_K": 27.0, "coefficient_at_300_K_cm³_per_s": 1.6e-05, "cross_section_cm²": {"150 K": 1.7e-13, "450 K": 9.7e-13}, "its_activation_energy_near_300_K_eV": 0.03}}, "hole_capture": {"reaction": "N_O–Na_Zn(+2) + h⁺ → N_O–Na_Zn(+3)", "centre": "repulsive", "energy_released_eV": {"HSE06": 2.02, "DD-r²SCAN": 2.48, "HISS": 2.62, "r²SCAN": 1.1}, "barrier_rests_on_an_extended_curve_in": "HSE06 and HISS", "barrier_on_the_curves_eV": {"r²SCAN": 0.0}, "Marcus's_barrier_eV": {"HSE06": 0.13, "DD-r²SCAN": 0.39, "HISS": 0.39, "r²SCAN": 0.0}, "emitted_light_eV": {"HSE06": 0.76, "DD-r²SCAN": 1.17, "HISS": 1.25}, "its_width_at_0_K_eV": {"HSE06": 0.41, "DD-r²SCAN": 0.42, "HISS": 0.44}, "doubts_on_the_cross_section": "A point charge overstates the repulsion of so heavy or weakly screened a carrier.", "direct_multiphonon_cross_section_at_300_K_cm²": {"HSE06": 8.3e-23, "DD-r²SCAN": 1.5e-24, "HISS": "under 1e-24"}, "in_HSE06": {"coupling_eV_per_u½Å": 0.0092, "coupling_taken_at": "N_O–Na_Zn(+2)", "Sommerfeld_factor_at_300_K": 7.1e-06, "coefficient_at_300_K_cm³_per_s": 7.4e-16, "cross_section_cm²": {"150 K": "under 1e-24", "450 K": 1.2e-21}, "its_activation_energy_near_300_K_eV": 0.19}}, "agreement_between_methods": {"the_level_lies": {"in the gap's upper half": "HSE06, DD-r²SCAN, HISS and r²SCAN"}, "the_lower_barrier_on_the_curves_is": {"neither, within 0.05 eV or both too high": "HSE06", "the electron's": "DD-r²SCAN and HISS", "the hole's": "r²SCAN"}, "the_electron's_capture_is": {"not inverted": "HSE06, DD-r²SCAN, HISS and r²SCAN"}, "the_hole's_capture_is": {"inverted": "HSE06, DD-r²SCAN, HISS and r²SCAN"}, "range_of_λ_among_the_hybrids_as_percent_of_its_mean": 8}, "atoms_in_HSE06": {"orbital_that_takes_the_carrier": "By Löwdin's projections at x = 0.75 and one k-point, which can make like atoms differ, it has 18% on Na1 (mostly s), 15% on Zn2 (mostly s), 12% on Zn4 (mostly s) and 11% on Zn3 (mostly s), and 9% on the half of the atoms that is furthest from the defect.", "bonds_and_near_distances_that_change_most_Å_from_+3_to_+2": ["O5–Na1 2.831 → 3.008", "O4–Na1 2.803 → 2.934", "Zn4–Na1 2.814 → 2.698", "N1–Na1 2.544 → 2.455", "O5–Zn5 2.134 → 2.072", "Zn2–O6 1.882 → 1.940"], "columns": "atom | place at x = 0, in Å from the defect's middle | move to x = 1, in Å | moments at x = 0 and 1, in μB | Bader charges likewise", "nearest_atoms": ["N1 | -1.71 0.31 -0.30 | -0.10 0.02 0.03 | 0.56 0.56 | 0.15 0.15", "Na1 | 0.72 0.28 0.44 | -0.19 -0.04 0.01 | 0.01 0.10 | 0.87 0.83", "O1 | -1.09 -0.83 -0.60 | -0.15 0.01 -0.03 | 0.19 0.20 | -0.81 -0.81", "O2 | -0.94 1.40 -0.51 | -0.10 0.01 -0.02 | 0.15 0.17 | -0.83 -0.84", "Zn1 | -3.67 0.36 0.33 | -0.07 0.03 0.03 | 0.01 0.02 | 1.30 1.30", "O3 | -0.24 0.17 2.38 | -0.02 0.00 0.06 | 0.00 0.01 | -1.32 -1.33", "Zn2 | 1.32 -3.10 0.39 | 0.07 0.36 -0.14 | 0.00 0.18 | 1.25 1.06", "Zn3 | 1.32 -0.78 -2.99 | 0.05 -0.02 0.46 | 0.00 0.15 | 1.27 1.12", "Zn4 | 3.53 0.40 0.44 | -0.31 -0.26 -0.17 | 0.00 0.17 | 1.24 1.06", "O4 | 2.89 0.16 2.20 | 0.01 -0.01 -0.03 | 0.00 0.03 | -1.30 -1.30", "O5 | 2.84 1.97 -0.38 | 0.03 -0.02 0.00 | 0.00 0.02 | -1.30 -1.30", "O6 | -0.29 -3.62 -0.43 | 0.05 0.06 0.02 | 0.00 0.02 | -1.28 -1.29", "Zn5 | 4.60 3.03 0.23 | -0.02 -0.07 0.00 | 0.00 0.00 | 1.29 1.30"]}, "curves_in_HSE06": {"columns": "x | Q in u½Å | the cell's energy in eV above its own minimum, of N_O–Na_Zn(+3) | of N_O–Na_Zn(+2). Brackets mark a point that the curve leaves out, as one charge's electrons are changing their state there or before it, and a dash one that wasn't obtained.", "points": ["-1.44 | -9.67 | 2.709 | (2.968)", "-1.14 | -7.63 | 1.469 | (1.755)", "-0.78 | -5.23 | 0.626 | (0.937)", "-0.38 | -2.52 | 0.138 | (0.460)", "0.00 | 0.00 | 0.000 | (0.287)", "0.25 | 1.67 | 0.061 | (0.243)", "0.50 | 3.35 | 0.250 | (0.163)", "0.75 | 5.02 | 0.577 | 0.054", "1.00 | 6.70 | 1.051 | 0.000", "1.43 | 9.56 | (2.177) | 0.229", "1.68 | 11.24 | (2.889) | 0.621", "1.99 | 13.29 | – | 1.418", "2.29 | 15.37 | – | 2.618"]}, "host_crystal": {"primitive_cell_Å": ["3.2354 0.0000 0.0000", "-1.6177 2.8020 0.0000", "0.0000 0.0000 5.2115"], "supercell_matrix": [[2, 4, -1], [1, -3, -1], [-4, -3, -1]], "nearest_image_Å": 12.4, "means_over_directions_in_r²SCAN": {"optical_permittivity": 4.36, "static_permittivity": 9.08, "mean_longitudinal_optical_phonon_meV": 70}, "masses_of_one_band_and_valley_in_HSE06": {"electron": {"density_of_states": 0.25, "harmonic_mean": 0.25}, "hole": {"density_of_states": 1.7, "harmonic_mean": 0.7}}}, "notes_on_the_results": {"notes_with_values_in_HSE06_unless_they_name_another_method": ["In N_O–Na_Zn(+3), N has left its site.", "In N_O–Na_Zn(+3), Na has left its site.", "N_O–Na_Zn(+3) is never the lowest charge (a negative U), by at least 0.11 eV: +4 and +2 are equal at 0.61 eV from the valence band's edge.", "This N_O–Na_Zn(+2) lies 1.52 eV above the lowest that was found at that charge, and so is metastable. The level between the two charges' lowest states is at 0.50 eV from the valence band's edge.", "In N_O–Na_Zn(+2), N has left its site."]}, "run_times": ["HSE06 relaxation and search for lower electronic states in our DFT code, 4 runs (140 atoms): 22 to 43 s each on one H100.", "HSE06 in our DFT code: both charges' relaxations, the points of both curves, and the searches for lower electronic states (140 atoms): 173 s on one H100.", "HSE06 relaxation of the perfect supercell, and band edges in the primitive cell, in our DFT code (140 atoms): 13 s on one H200.", "HSE06 electron–phonon couplings with the band edges in our DFT code (140 atoms): 68 s on one H100.", "DD-r²SCAN in our DFT code: both charges' relaxations, the points of both curves, and the searches for lower electronic states (140 atoms): 220 s on one H100.", "DD-r²SCAN relaxation of the perfect supercell, and band edges in the primitive cell, in our DFT code (140 atoms): 17 s on one H200.", "HISS in our DFT code: both charges' relaxations, the points of both curves, and the searches for lower electronic states (140 atoms): 245 s on one H100.", "HISS relaxation of the perfect supercell, and band edges in the primitive cell, in our DFT code (140 atoms): 26 s on one H200.", "r²SCAN in our DFT code: both charges' relaxations, the points of both curves, and the searches for lower electronic states (140 atoms): 1,003 s on 32 vCPUs (AMD EPYC 9755).", "r²SCAN relaxation of the perfect supercell, and band edges in the primitive cell, in our DFT code (140 atoms): 12 s on 32 vCPUs (AMD EPYC)."]}